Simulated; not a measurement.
{"material": "VB on Ge(111)", "family": "metallic compounds on silicon and germanium", "design": {"semiconductor": "Ge", "face": "(111)", "contact": "VB"}, "name": "VB on Ge(111)", "semiconductor": "Ge", "semiconductor_face": "(111)", "contact": "VB", "contact_structure": "relaxed from COD 2107291", "contact_space_group": "Cmcm", "spin": "none, so any magnetic order is left out", "terminating_element": null, "segregated_element": null, "method": "Periodic cells of alternating semiconductor and contact, each with two interfaces and its own orientation of the contact, which takes the strain. The learned potential PET-MAD chose each cell's endings and arrangement. Our DFT code then relaxed all but the semiconductor's middle in r²SCAN (PAW, 480 eV). A barrier joins r²SCAN's Fermi level to the bulk's HSE06 band edges through the electrostatic potential in that middle, with spin–orbit coupling in the valence edge. It and the interface energy are means of the cell's two interfaces. The interface energy is against the bulk semiconductor and the strained contact, whose strain energy is the learned potential's, at the chemical potentials given, which are in the middle of any range that is left free, and against the pure element for any added atoms. That with no reservoir has each cell at the potentials that favour it least, of those that the two crystals allow. A relaxation has settled once its forces are under 0.12 eV/Å and the next step promises under 0.03 eV, or once they are under 0.35 eV/Å and two steps have gained under 0.03 eV.", "check_against_measurements": {"summary": "This method failed its comparison with measurements on such contacts. Against published barriers of 12 compound contacts on Si and Ge, half of them sputtered nitrides and most with one reading, it was 0.30 eV off (root mean square). The difference between two contacts was 0.36 eV off, which is worse than the 0.26 eV of predicting none, and had the right sign in only 7 of 18 pairs that differ by 0.2 eV or more. Three of the nitrides, including the worst miss, had an amorphous layer at the interface, which the calculation lacks, but it fails without them too. SiGe and interface energies are unchecked. So these values are this method's, and aren't known to be a real contact's.", "properties": {}}, "known_limit": "In the comparison with measurements, six of the seven contacts on Ge whose electron barriers were calculated under 0.35 eV measure 0.49 to 0.60 eV. So a low calculated electron barrier on Ge, or a high one for holes, is probably not a real contact's.", "notes": ["every interface is clean and at 0 K; the search lets the outer 3 to 4 Å of each crystal mix, which for a reactive metal can take up most or all of the contact, as that may be only 11 Å thick", "the search is short and can miss the lowest arrangement, and the barriers have no image lowering or band bending", "the k-mesh is shifted to leave out the zone's centre, so states at a band's very edge aren't sampled; a negative barrier means that the Fermi level lies in the band, and its size is rough", "VASP supplied the band edges' small steps from the k-mesh to the true extrema, and the spin–orbit shift"], "caution": "Some of these results are doubtful; see the notes after them.", "electron_barrier_eV": 0.64, "hole_barrier_eV": 0.01, "hse06_band_gap_eV": 0.65, "interface_energy_J_per_m2": 2.18, "interface_energy_with_no_reservoir_J_per_m2": 2.21, "values_are": "means over the cells", "cells_without_a_result": 0, "barrier_standard_error_eV": 0.1, "barrier_standard_error_is": "from the 0.14 eV by which such a contact's cells usually scatter", "chemical_potentials_against_the_elements_eV": {"Ge": 0.0, "V": -0.92, "B": -0.92}, "cells": [{"contact_face": "(001)", "contact_strains_percent": [1.9, 0.3], "area_angstrom2": 111.6, "formula": "B90Ge115V91", "electron_barrier_eV": 0.56, "hole_barrier_eV": 0.09, "interface_energy_J_per_m2": 2.43, "rough_electron_barriers_at_the_semiconductors_upper_and_lower_faces_from_the_field_in_its_middle_eV": [0.4, 0.72], "depth_of_the_deepest_atom_whose_bonding_differs_from_the_bulks_angstrom": 4.0, "k_mesh": [4, 2, 1], "largest_force_eV_per_angstrom": 0.101, "relaxation_settled": true, "thickest_mixed_layer_angstrom": 0.3, "contact_atoms": 181, "contact_atoms_over_3.6_angstrom_from_the_semiconductors": 112, "structure_from_the_learned_potential": {"lattice_angstrom": [[-8.027, 0.0, 0.0], [4.013, -13.902, 0.0], [2.005, 0.284, 38.197]], "species": ["V", "B", "V", "B", "B", "V", "B", "V", "B", "V", "V", "V", "B", "B", "B", "B", "V", "V", "V", "V", "V", "B", "B", "B", "B", "V", "V", "V", "V", "V", "B", "B", "B", "B", "V", "B", "B", "B", "B", "B", "V", "B", "V", "B", "V", "V", "V", "B", "B", "B", "V", "V", "V", "V", "Ge", "Ge", "Ge", "Ge", "Ge", "Ge", "Ge", "Ge", "Ge", "Ge", "Ge", "Ge", "Ge", "Ge", "Ge", "Ge", "Ge", "Ge", "Ge", "Ge", "Ge", "Ge", "Ge", "Ge", "Ge", "Ge", "Ge", "Ge", "Ge", "Ge", "Ge", "Ge", "Ge", "Ge", "Ge", "Ge", "Ge", "Ge", "Ge", "Ge", "Ge", "Ge", "Ge", "Ge", "Ge", "Ge", "Ge", "Ge", "Ge", "Ge", "Ge", "Ge", "Ge", "Ge", "Ge", "Ge", "Ge", "Ge", "Ge", "Ge", "Ge", "Ge", "Ge", "Ge", "Ge", "Ge", "Ge", "Ge", "Ge", "Ge", "Ge", "Ge", "Ge", "Ge", "Ge", "Ge", "Ge", "Ge", "Ge", "Ge", "Ge", "Ge", "Ge", "Ge", "Ge", "Ge", "Ge", "Ge", "Ge", "Ge", "Ge", "Ge", "Ge", "Ge", "Ge", "Ge", "Ge", "Ge", "Ge", "Ge", "Ge", "Ge", "Ge", "Ge", "Ge", "Ge", "Ge", "V", "Ge", "Ge", "Ge", "Ge", "Ge", "Ge", "Ge", "Ge", "V", "V", "V", "B", "B", "V", "B", "V", "B", "V", "V", "V", "B", "V", "B", "B", "B", "B", "B", "B", "B", "B", "V", "B", "B", "B", "V", "V", "V", "V", "V", "B", "V", "V", "B", "V", "V", "B", "B", "V", "V", "V", "V", "B", "B", "V", "B", "B", "V", "V", "V", "B", "B", "B", "B", "B", "B", "B", "B", "B", "B", "B", "B", "V", "V", "V", "V", "V", "V", "V", "V", "V", "V", "V", "V", "V", "V", "V", "V", "V", "V", "B", "B", "B", "B", "B", "B", "B", "B", "B", "B", "B", "B", "B", "B", "B", "B", "B", "B", "V", "V", "V", "V", "V", "V", "V", "V", "V", "V", "V", "V", "V", "V", "V", "V", "V", "V", "B", "B", "B", "B", "B", "B", "B", "B", "B"], "cartesian_positions_angstrom": [[-4.338, -0.743, -15.723], [-2.66, -2.288, -15.721], [3.69, -13.097, -15.721], [-6.676, -0.741, -15.717], [-2.659, -11.55, -15.715], [-4.342, -3.834, -15.711], [1.352, -13.099, -15.713], [-0.328, -2.287, -15.712], [-6.683, -3.832, -15.706], [-4.339, -10.005, -15.705], [-0.325, -11.552, -15.704], [-4.339, -6.918, -15.7], [1.346, -6.92, -15.697], [-2.664, -5.376, -15.699], [-2.662, -8.459, -15.698], [1.349, -10.01, -15.698], [-0.33, -5.376, -15.696], [-0.327, -8.464, -15.694], [-5.991, -2.288, -14.253], [-1.978, -3.826, -14.246], [-1.972, -10.005, -14.24], [-3.675, -2.294, -14.241], [-3.677, -11.55, -14.235], [0.324, -13.099, -14.232], [-7.705, -0.744, -14.231], [-1.976, -0.747, -14.23], [2.035, -11.56, -14.227], [-1.974, -13.096, -14.228], [-6.0, -5.369, -14.216], [2.029, -8.469, -14.208], [-3.683, -8.466, -14.207], [-3.683, -5.364, -14.207], [0.319, -3.817, -14.206], [0.311, -6.918, -14.203], [-1.984, -6.913, -14.198], [0.328, -10.018, -14.197], [-6.675, -0.743, -12.837], [1.356, -6.918, -12.828], [1.341, -13.145, -12.833], [-2.678, -2.251, -12.81], [-4.356, -0.766, -12.81], [-2.674, -11.548, -12.803], [3.71, -13.078, -12.796], [-6.706, -3.812, -12.784], [-4.302, -3.788, -12.769], [-4.305, -10.037, -12.765], [-4.364, -6.91, -12.767], [-2.686, -8.477, -12.76], [1.326, -10.032, -12.758], [-2.684, -5.334, -12.753], [-0.292, -11.58, -12.728], [-0.301, -2.256, -12.72], [-0.323, -8.482, -12.712], [-0.328, -5.352, -12.707], [-2.074, -13.101, -11.454], [-2.0, -10.055, -11.419], [-5.952, -5.291, -11.445], [-6.026, -2.318, -11.419], [2.081, -8.535, -11.429], [-1.995, -3.698, -11.416], [2.043, -11.559, -11.391], [-2.294, -6.913, -11.345], [-0.832, -0.644, -10.782], [-3.267, -0.082, -10.766], [0.117, -6.926, -10.712], [-3.926, -6.965, -8.854], [2.014, -10.476, -8.808], [-6.059, -3.394, -8.804], [-2.062, -10.36, -8.783], [-2.047, -3.51, -8.759], [-0.054, -0.079, -8.521], [0.025, -13.836, -8.442], [0.081, -6.936, -8.309], [-2.059, -12.69, -7.859], [-4.056, -9.237, -7.854], [-5.868, -5.723, -7.821], [-4.043, -2.325, -7.821], [0.007, -9.35, -7.815], [-2.035, -5.791, -7.781], [-0.041, -2.394, -7.767], [2.041, -12.687, -7.706], [0.0, -2.317, -5.325], [2.007, -12.744, -5.325], [0.0, -9.268, -5.325], [-4.013, -2.317, -5.325], [-2.007, -12.744, -5.325], [-4.013, -9.268, -5.325], [-6.02, -5.793, -5.325], [-2.007, -5.793, -5.325], [-6.02, -1.158, -4.506], [-4.013, -11.585, -4.506], [2.007, -8.11, -4.506], [-2.007, -1.158, -4.506], [0.0, -11.585, -4.506], [-2.007, -8.11, -4.506], [-4.013, -4.634, -4.506], [0.0, -4.634, -4.506], [-6.02, -1.158, -2.048], [-4.013, -11.585, -2.048], [2.007, -8.11, -2.048], [-2.007, -1.158, -2.048], [0.0, -11.585, -2.048], [-2.007, -8.11, -2.048], [-4.013, -4.634, -2.048], [0.0, -4.634, -2.048], [-4.013, 0.0, -1.229], [-2.007, -10.427, -1.229], [-4.013, -6.951, -1.229], [0.0, 0.0, -1.229], [2.007, -10.427, -1.229], [0.0, -6.951, -1.229], [-2.007, -3.476, -1.229], [-6.02, -3.476, -1.229], [-4.013, 0.0, 1.229], [-2.007, -10.427, 1.229], [-4.013, -6.951, 1.229], [0.0, 0.0, 1.229], [2.007, -10.427, 1.229], [0.0, -6.951, 1.229], [-2.007, -3.476, 1.229], [-6.02, -3.476, 1.229], [2.007, -12.744, 2.048], [0.0, -9.268, 2.048], [-2.007, -5.793, 2.048], [-2.007, -12.744, 2.048], [-4.013, -9.268, 2.048], [-6.02, -5.793, 2.048], [0.0, -2.317, 2.048], [-4.013, -2.317, 2.048], [2.007, -12.744, 4.506], [0.0, -9.268, 4.506], [-2.007, -5.793, 4.506], [-2.007, -12.744, 4.506], [-4.013, -9.268, 4.506], [-6.02, -5.793, 4.506], [0.0, -2.317, 4.506], [-4.013, -2.317, 4.506], [-4.013, -11.585, 5.325], [2.007, -8.11, 5.325], [0.0, -4.634, 5.325], [0.0, -11.585, 5.325], [-2.007, -8.11, 5.325], [-4.013, -4.634, 5.325], [-6.02, -1.158, 5.325], [-2.007, -1.158, 5.325], [-1.86, -8.076, 7.726], [-4.005, -4.689, 7.754], [0.011, -4.682, 7.763], [-0.035, -11.646, 7.765], [-4.008, -11.704, 7.802], [-2.122, -1.119, 7.83], [-6.096, -1.129, 7.872], [2.029, -8.092, 7.888], [-2.006, -3.485, 8.457], [-2.017, -10.377, 8.48], [2.0, -10.522, 8.504], [-6.018, -3.524, 8.583], [-3.849, -6.997, 8.634], [0.016, -6.893, 8.917], [-0.109, -0.074, 8.98], [-0.156, -13.812, 8.98], [-2.299, -0.455, 10.689], [-6.27, -5.01, 10.865], [1.71, -11.301, 10.867], [-2.399, -6.603, 10.875], [-2.367, -3.461, 10.886], [-2.286, -12.795, 10.891], [1.728, -8.235, 10.93], [-2.314, -9.8, 10.893], [-6.29, -2.078, 10.914], [-0.022, -6.63, 11.987], [0.024, -12.885, 12.051], [-0.015, -0.462, 12.04], [-1.641, -8.189, 12.123], [-1.639, -5.062, 12.143], [-4.03, -8.197, 12.123], [2.38, -12.875, 12.141], [-4.003, -1.97, 12.15], [-1.64, -1.937, 12.149], [0.015, -9.744, 12.163], [0.016, -3.547, 12.182], [-4.019, -5.071, 12.185], [-5.659, -6.63, 12.191], [-3.992, -11.27, 12.201], [-5.666, -0.472, 12.207], [-1.628, -11.287, 12.208], [2.378, -9.764, 12.222], [-5.657, -3.548, 12.26], [-0.643, -8.173, 13.574], [-0.639, -5.106, 13.586], [3.374, -12.833, 13.597], [-0.639, -1.992, 13.595], [-2.35, -6.638, 13.604], [-0.624, -11.291, 13.61], [-4.661, -6.641, 13.617], [-4.661, -0.456, 13.619], [-2.348, -0.459, 13.621], [-2.34, -3.545, 13.623], [1.672, -11.287, 13.631], [-2.346, -12.819, 13.63], [1.662, -8.188, 13.633], [-4.65, -9.729, 13.633], [-2.344, -9.726, 13.628], [-6.368, -5.097, 13.639], [-4.647, -3.534, 13.644], [-6.367, -2.002, 13.656], [0.014, -6.639, 15.08], [-1.662, -8.178, 15.085], [-1.664, -5.098, 15.087], [0.018, -0.459, 15.093], [0.021, -12.819, 15.098], [0.013, -9.725, 15.097], [0.009, -3.548, 15.1], [2.353, -12.822, 15.098], [-1.662, -2.001, 15.096], [-3.998, -8.182, 15.101], [-1.659, -11.276, 15.101], [-5.68, -6.642, 15.105], [-4.0, -5.096, 15.108], [-3.998, -11.28, 15.107], [-3.994, -1.997, 15.11], [2.348, -9.731, 15.108], [-5.675, -0.456, 15.111], [-5.677, -3.549, 15.119], [3.361, -12.819, 16.578], [-0.652, -11.272, 16.577], [-0.653, -2.004, 16.575], [-4.666, -0.456, 16.584], [-0.655, -5.098, 16.571], [-4.667, -3.549, 16.587], [-0.655, -8.18, 16.57], [-4.669, -6.64, 16.583], [-4.667, -9.727, 16.582], [-2.336, -12.815, 16.581], [1.677, -11.273, 16.582], [-6.351, -2.003, 16.587], [-2.336, -0.459, 16.578], [-6.353, -5.096, 16.584], [-2.337, -3.55, 16.577], [1.674, -8.183, 16.582], [-2.339, -6.638, 16.572], [-2.336, -9.725, 16.577], [0.018, -12.813, 18.056], [-3.996, -11.27, 18.056], [-3.996, -2.004, 18.058], [0.018, -0.458, 18.054], [-3.997, -5.095, 18.058], [0.016, -3.55, 18.052], [-3.996, -8.181, 18.058], [0.016, -6.638, 18.053], [0.017, -9.723, 18.053], [2.348, -12.816, 18.056], [-1.665, -11.268, 18.056], [-1.666, -2.005, 18.053], [-5.679, -0.457, 18.059], [-1.667, -5.096, 18.054], [-5.68, -3.551, 18.062], [-1.667, -8.18, 18.054], [-5.681, -6.639, 18.061], [2.347, -9.726, 18.06], [3.361, -12.814, 19.532], [-0.653, -11.267, 19.532], [-0.653, -2.005, 19.529], [-4.666, -0.457, 19.532], [-0.655, -5.095, 19.533], [-4.668, -3.551, 19.536], [-0.654, -8.179, 19.534], [-4.668, -6.638, 19.54], [-4.667, -9.724, 19.538], [-2.335, -12.813, 19.533], [1.678, -11.268, 19.537], [-6.35, -2.005, 19.534], [-2.336, -0.458, 19.532], [-6.351, -5.095, 19.539], [-2.337, -3.551, 19.534], [1.676, -8.181, 19.54], [-2.337, -6.638, 19.536], [-2.336, -9.723, 19.536], [0.019, -12.813, 21.009], [-3.994, -11.267, 21.012], [-3.996, -2.004, 21.007], [0.019, -0.457, 21.006], [-3.997, -5.094, 21.019], [0.017, -3.55, 21.006], [-3.995, -8.179, 21.022], [0.017, -6.635, 21.019], [0.018, -9.721, 21.011], [2.348, -12.813, 21.007], [-1.665, -11.266, 21.008], [-1.667, -2.005, 21.003], [-5.68, -0.458, 21.006], [-1.667, -5.095, 21.014], [-5.682, -3.55, 21.014], [-1.666, -8.178, 21.017], [-5.682, -6.637, 21.02], [2.347, -9.723, 21.019]]}, "structure_relaxed_in_r2scan": {"lattice_angstrom": [[-8.027, 0.0, 0.0], [4.013, -13.902, 0.0], [1.992, 0.256, 38.106]], "species": ["V", "B", "V", "B", "B", "V", "B", "V", "B", "V", "V", "V", "B", "B", "B", "B", "V", "V", "V", "V", "V", "B", "B", "B", "B", "V", "V", "V", "V", "V", "B", "B", "B", "B", "V", "B", "B", "B", "B", "B", "V", "B", "V", "B", "V", "V", "V", "B", "B", "B", "V", "V", "V", "V", "Ge", "Ge", "Ge", "Ge", "Ge", "Ge", "Ge", "Ge", "Ge", "Ge", "Ge", "Ge", "Ge", "Ge", "Ge", "Ge", "Ge", "Ge", "Ge", "Ge", "Ge", "Ge", "Ge", "Ge", "Ge", "Ge", "Ge", "Ge", "Ge", "Ge", "Ge", "Ge", "Ge", "Ge", "Ge", "Ge", "Ge", "Ge", "Ge", "Ge", "Ge", "Ge", "Ge", "Ge", "Ge", "Ge", "Ge", "Ge", "Ge", "Ge", "Ge", "Ge", "Ge", "Ge", "Ge", "Ge", "Ge", "Ge", "Ge", "Ge", "Ge", "Ge", "Ge", "Ge", "Ge", "Ge", "Ge", "Ge", "Ge", "Ge", "Ge", "Ge", "Ge", "Ge", "Ge", "Ge", "Ge", "Ge", "Ge", "Ge", "Ge", "Ge", "Ge", "Ge", "Ge", "Ge", "Ge", "Ge", "Ge", "Ge", "Ge", "Ge", "Ge", "Ge", "Ge", "Ge", "Ge", "Ge", "Ge", "Ge", "Ge", "Ge", "Ge", "Ge", "Ge", "Ge", "Ge", "V", "Ge", "Ge", "Ge", "Ge", "Ge", "Ge", "Ge", "Ge", "V", "V", "V", "B", "B", "V", "B", "V", "B", "V", "V", "V", "B", "V", "B", "B", "B", "B", "B", "B", "B", "B", "V", "B", "B", "B", "V", "V", "V", "V", "V", "B", "V", "V", "B", "V", "V", "B", "B", "V", "V", "V", "V", "B", "B", "V", "B", "B", "V", "V", "V", "B", "B", "B", "B", "B", "B", "B", "B", "B", "B", "B", "B", "V", "V", "V", "V", "V", "V", "V", "V", "V", "V", "V", "V", "V", "V", "V", "V", "V", "V", "B", "B", "B", "B", "B", "B", "B", "B", "B", "B", "B", "B", "B", "B", "B", "B", "B", "B", "V", "V", "V", "V", "V", "V", "V", "V", "V", "V", "V", "V", "V", "V", "V", "V", "V", "V", "B", "B", "B", "B", "B", "B", "B", "B", "B"], "cartesian_positions_angstrom": [[-4.341, -0.728, -15.673], [-2.656, -2.273, -15.682], [3.684, -13.076, -15.685], [-6.673, -0.727, -15.682], [-2.66, -11.534, -15.684], [-4.341, -3.816, -15.67], [1.352, -13.086, -15.672], [-0.326, -2.274, -15.669], [-6.674, -3.82, -15.676], [-4.339, -9.988, -15.664], [-0.327, -11.535, -15.67], [-4.346, -6.902, -15.669], [1.351, -6.907, -15.671], [-2.666, -5.364, -15.67], [-2.663, -8.442, -15.666], [1.357, -9.997, -15.671], [-0.332, -5.358, -15.664], [-0.326, -8.454, -15.66], [-5.977, -2.277, -14.234], [-1.963, -3.817, -14.237], [-1.961, -9.988, -14.226], [-3.662, -2.282, -14.201], [-3.675, -11.532, -14.207], [0.337, -13.086, -14.184], [-7.702, -0.717, -14.2], [-1.971, -0.732, -14.189], [2.043, -11.554, -14.214], [-1.973, -13.073, -14.216], [-5.987, -5.359, -14.192], [2.043, -8.457, -14.191], [-3.676, -8.443, -14.174], [-3.677, -5.356, -14.174], [0.337, -3.806, -14.192], [0.326, -6.904, -14.186], [-1.978, -6.902, -14.162], [0.341, -10.006, -14.187], [-6.666, -0.728, -12.804], [1.372, -6.91, -12.806], [1.342, -13.136, -12.753], [-2.669, -2.241, -12.758], [-4.364, -0.757, -12.774], [-2.682, -11.521, -12.767], [3.712, -13.048, -12.754], [-6.706, -3.788, -12.748], [-4.293, -3.784, -12.738], [-4.301, -10.014, -12.732], [-4.358, -6.896, -12.72], [-2.675, -8.478, -12.728], [1.329, -10.025, -12.735], [-2.664, -5.297, -12.728], [-0.299, -11.541, -12.73], [-0.29, -2.256, -12.716], [-0.314, -8.482, -12.721], [-0.328, -5.323, -12.724], [-2.038, -13.062, -11.451], [-1.992, -10.042, -11.365], [-5.938, -5.271, -11.412], [-6.04, -2.288, -11.36], [2.091, -8.544, -11.386], [-1.951, -3.671, -11.358], [2.028, -11.575, -11.373], [-2.222, -6.885, -11.366], [-0.752, -0.706, -10.743], [-3.184, -0.402, -10.716], [0.15, -6.895, -10.694], [-4.018, -6.976, -8.762], [1.988, -10.466, -8.816], [-6.052, -3.376, -8.799], [-2.079, -10.362, -8.75], [-2.062, -3.479, -8.73], [-0.05, -0.076, -8.5], [0.02, -13.849, -8.47], [0.038, -6.925, -8.288], [-2.051, -12.699, -7.857], [-4.087, -9.267, -7.846], [-5.926, -5.689, -7.806], [-4.052, -2.316, -7.803], [-0.003, -9.337, -7.818], [-2.079, -5.773, -7.796], [-0.034, -2.39, -7.766], [2.022, -12.692, -7.726], [0.0, -2.317, -5.325], [2.007, -12.744, -5.325], [0.0, -9.268, -5.325], [-4.013, -2.317, -5.325], [-2.007, -12.744, -5.325], [-4.013, -9.268, -5.325], [-6.02, -5.793, -5.325], [-2.007, -5.793, -5.325], [-6.02, -1.158, -4.506], [-4.013, -11.585, -4.506], [2.007, -8.11, -4.506], [-2.007, -1.158, -4.506], [0.0, -11.585, -4.506], [-2.007, -8.11, -4.506], [-4.013, -4.634, -4.506], [0.0, -4.634, -4.506], [-6.02, -1.158, -2.048], [-4.013, -11.585, -2.048], [2.007, -8.11, -2.048], [-2.007, -1.158, -2.048], [0.0, -11.585, -2.048], [-2.007, -8.11, -2.048], [-4.013, -4.634, -2.048], [0.0, -4.634, -2.048], [-4.013, 0.0, -1.229], [-2.007, -10.427, -1.229], [-4.013, -6.951, -1.229], [0.0, 0.0, -1.229], [2.007, -10.427, -1.229], [0.0, -6.951, -1.229], [-2.007, -3.476, -1.229], [-6.02, -3.476, -1.229], [-4.013, 0.0, 1.229], [-2.007, -10.427, 1.229], [-4.013, -6.951, 1.229], [0.0, 0.0, 1.229], [2.007, -10.427, 1.229], [0.0, -6.951, 1.229], [-2.007, -3.476, 1.229], [-6.02, -3.476, 1.229], [2.007, -12.744, 2.048], [0.0, -9.268, 2.048], [-2.007, -5.793, 2.048], [-2.007, -12.744, 2.048], [-4.013, -9.268, 2.048], [-6.02, -5.793, 2.048], [0.0, -2.317, 2.048], [-4.013, -2.317, 2.048], [2.007, -12.744, 4.506], [0.0, -9.268, 4.506], [-2.007, -5.793, 4.506], [-2.007, -12.744, 4.506], [-4.013, -9.268, 4.506], [-6.02, -5.793, 4.506], [0.0, -2.317, 4.506], [-4.013, -2.317, 4.506], [-4.013, -11.585, 5.325], [2.007, -8.11, 5.325], [0.0, -4.634, 5.325], [0.0, -11.585, 5.325], [-2.007, -8.11, 5.325], [-4.013, -4.634, 5.325], [-6.02, -1.158, 5.325], [-2.007, -1.158, 5.325], [-1.813, -8.076, 7.731], [-3.955, -4.626, 7.765], [0.067, -4.682, 7.764], [0.014, -11.667, 7.79], [-3.958, -11.716, 7.808], [-2.089, -1.096, 7.841], [-6.043, -1.134, 7.851], [2.062, -8.083, 7.929], [-1.923, -3.455, 8.463], [-1.965, -10.377, 8.482], [2.066, -10.518, 8.498], [-5.982, -3.495, 8.582], [-3.788, -6.94, 8.576], [0.036, -6.87, 8.943], [-0.049, -0.09, 8.942], [-0.144, -13.822, 9.054], [-2.22, -0.497, 10.642], [-6.293, -5.033, 10.849], [1.658, -11.324, 10.845], [-2.421, -6.624, 10.845], [-2.461, -3.442, 10.855], [-2.311, -12.791, 10.869], [1.724, -8.26, 10.902], [-2.376, -9.799, 10.875], [-6.295, -2.071, 10.892], [-0.045, -6.637, 11.957], [0.006, -12.888, 12.042], [-0.034, -0.466, 12.021], [-1.659, -8.206, 12.1], [-1.657, -5.068, 12.099], [-4.054, -8.226, 12.153], [2.354, -12.889, 12.123], [-4.034, -1.983, 12.148], [-1.677, -1.951, 12.148], [0.0, -9.753, 12.155], [-0.001, -3.538, 12.146], [-4.054, -5.078, 12.172], [-5.683, -6.651, 12.17], [-4.008, -11.296, 12.187], [-5.684, -0.475, 12.182], [-1.632, -11.292, 12.187], [2.372, -9.78, 12.205], [-5.676, -3.555, 12.234], [-0.661, -8.183, 13.551], [-0.66, -5.113, 13.55], [3.352, -12.849, 13.576], [-0.66, -1.998, 13.572], [-2.379, -6.645, 13.562], [-0.637, -11.306, 13.591], [-4.689, -6.65, 13.6], [-4.684, -0.463, 13.596], [-2.375, -0.47, 13.598], [-2.368, -3.55, 13.585], [1.648, -11.311, 13.604], [-2.369, -12.828, 13.611], [1.637, -8.21, 13.624], [-4.666, -9.753, 13.622], [-2.367, -9.743, 13.605], [-6.403, -5.108, 13.629], [-4.672, -3.545, 13.62], [-6.398, -2.009, 13.646], [-0.002, -6.648, 15.036], [-1.678, -8.191, 15.056], [-1.683, -5.105, 15.054], [0.004, -0.476, 15.06], [0.009, -12.83, 15.064], [0.002, -9.736, 15.067], [-0.006, -3.564, 15.061], [2.335, -12.837, 15.075], [-1.681, -2.015, 15.07], [-4.01, -8.198, 15.073], [-1.671, -11.283, 15.08], [-5.698, -6.652, 15.086], [-4.015, -5.105, 15.076], [-4.008, -11.298, 15.078], [-4.009, -2.008, 15.074], [2.335, -9.75, 15.089], [-5.691, -0.465, 15.09], [-5.695, -3.556, 15.094], [3.342, -12.834, 16.548], [-0.668, -11.283, 16.546], [-0.672, -2.017, 16.541], [-4.686, -0.468, 16.552], [-0.674, -5.109, 16.533], [-4.687, -3.56, 16.553], [-0.673, -8.191, 16.535], [-4.687, -6.65, 16.552], [-4.684, -9.743, 16.553], [-2.356, -12.824, 16.546], [1.655, -11.288, 16.547], [-6.374, -2.014, 16.554], [-2.356, -0.472, 16.546], [-6.375, -5.103, 16.55], [-2.361, -3.562, 16.539], [1.656, -8.195, 16.546], [-2.36, -6.649, 16.527], [-2.358, -9.735, 16.54], [0.01, -12.828, 18.014], [-4.003, -11.286, 18.016], [-4.005, -2.019, 18.016], [0.01, -0.475, 18.014], [-4.005, -5.106, 18.015], [0.008, -3.565, 18.009], [-4.005, -8.196, 18.016], [0.008, -6.651, 18.007], [0.009, -9.737, 18.011], [2.334, -12.829, 18.02], [-1.678, -11.279, 18.018], [-1.679, -2.018, 18.015], [-5.692, -0.468, 18.022], [-1.68, -5.107, 18.01], [-5.694, -3.56, 18.024], [-1.678, -8.191, 18.011], [-5.693, -6.65, 18.023], [2.335, -9.738, 18.022], [3.347, -12.829, 19.49], [-0.665, -11.28, 19.487], [-0.666, -2.018, 19.485], [-4.679, -0.471, 19.488], [-0.669, -5.109, 19.486], [-4.681, -3.564, 19.492], [-0.668, -8.19, 19.487], [-4.681, -6.65, 19.493], [-4.679, -9.738, 19.492], [-2.354, -12.823, 19.488], [1.659, -11.28, 19.495], [-6.37, -2.017, 19.496], [-2.353, -0.47, 19.493], [-6.37, -5.103, 19.494], [-2.355, -3.562, 19.491], [1.66, -8.193, 19.494], [-2.355, -6.649, 19.488], [-2.355, -9.735, 19.492], [0.013, -12.826, 20.959], [-4.001, -11.284, 20.961], [-4.0, -2.019, 20.957], [0.012, -0.472, 20.96], [-4.001, -5.111, 20.967], [0.01, -3.564, 20.954], [-4.002, -8.193, 20.968], [0.009, -6.649, 20.971], [0.013, -9.733, 20.959], [2.34, -12.827, 20.962], [-1.674, -11.278, 20.956], [-1.673, -2.018, 20.956], [-5.687, -0.468, 20.957], [-1.675, -5.106, 20.96], [-5.689, -3.562, 20.962], [-1.674, -8.189, 20.962], [-5.689, -6.65, 20.966], [2.34, -9.736, 20.963]]}}, {"contact_face": "(010)", "contact_strains_percent": [3.3, -4.2], "area_angstrom2": 97.6, "formula": "B88Ge106V88", "electron_barrier_eV": 0.72, "hole_barrier_eV": -0.07, "interface_energy_J_per_m2": 1.93, "k_mesh": [4, 2, 1], "largest_force_eV_per_angstrom": 0.079, "relaxation_settled": true, "thickest_mixed_layer_angstrom": 0.0, "contact_atoms": 176, "contact_atoms_over_3.6_angstrom_from_the_semiconductors": 126, "structure_from_the_learned_potential": {"lattice_angstrom": [[0.0, 6.951, 0.0], [-14.047, -3.476, 0.0], [-3.873, -0.775, 39.936]], "species": ["V", "V", "V", "V", "V", "V", "V", "V", "V", "V", "V", "B", "B", "B", "B", "B", "B", "B", "B", "B", "B", "B", "B", "B", "B", "B", "B", "B", "B", "B", "B", "B", "B", "V", "V", "V", "V", "V", "V", "V", "V", "V", "V", "V", "Ge", "Ge", "Ge", "Ge", "Ge", "Ge", "Ge", "Ge", "Ge", "Ge", "Ge", "Ge", "Ge", "Ge", "Ge", "Ge", "Ge", "Ge", "Ge", "Ge", "Ge", "Ge", "Ge", "Ge", "Ge", "Ge", "Ge", "Ge", "Ge", "Ge", "Ge", "Ge", "Ge", "Ge", "Ge", "Ge", "Ge", "Ge", "Ge", "Ge", "Ge", "Ge", "Ge", "Ge", "Ge", "Ge", "Ge", "Ge", "Ge", "Ge", "Ge", "Ge", "Ge", "Ge", "Ge", "Ge", "Ge", "Ge", "Ge", "Ge", "Ge", "Ge", "Ge", "Ge", "Ge", "Ge", "Ge", "Ge", "Ge", "Ge", "Ge", "Ge", "Ge", "Ge", "Ge", "Ge", "Ge", "Ge", "Ge", "Ge", "Ge", "Ge", "Ge", "Ge", "Ge", "Ge", "Ge", "Ge", "Ge", "Ge", "Ge", "Ge", "Ge", "Ge", "Ge", "Ge", "Ge", "Ge", "Ge", "Ge", "Ge", "Ge", "Ge", "Ge", "Ge", "Ge", "V", "V", "V", "V", "V", "V", "V", "V", "V", "V", "V", "B", "B", "B", "B", "B", "B", "B", "B", "B", "B", "B", "B", "B", "B", "B", "B", "B", "B", "B", "B", "B", "B", "V", "V", "V", "V", "V", "V", "V", "V", "V", "V", "V", "V", "V", "V", "V", "V", "V", "V", "V", "V", "V", "V", "B", "B", "B", "B", "B", "B", "B", "B", "B", "B", "B", "B", "B", "B", "B", "B", "B", "B", "B", "B", "B", "B", "V", "V", "V", "V", "V", "V", "V", "V", "V", "V", "V", "V", "V", "V", "V", "V", "V", "V", "V", "V", "V", "V", "B", "B", "B", "B", "B", "B", "B", "B", "B", "B", "B", "B", "B", "B", "B", "B", "B", "B", "B", "B", "B", "B", "V", "V", "V", "V", "V", "V", "V", "V", "V", "V", "V"], "cartesian_positions_angstrom": [[-1.546, 6.484, -15.154], [-2.826, 2.379, -15.149], [-0.259, 3.639, -15.151], [-4.103, 5.226, -15.142], [-13.025, -2.683, -15.144], [-5.378, 1.121, -15.13], [-11.748, 1.421, -15.134], [-10.475, -1.423, -15.124], [-6.653, 3.962, -15.106], [-9.202, 2.686, -15.108], [-7.927, -0.153, -15.099], [-0.902, 1.587, -14.486], [-2.182, 4.434, -14.482], [-13.668, 2.212, -14.479], [-3.46, 0.328, -14.467], [-12.394, -0.632, -14.456], [-4.738, 3.173, -14.449], [-6.014, -0.938, -14.427], [-11.114, 3.47, -14.438], [-9.84, 0.632, -14.422], [-7.291, 1.906, -14.416], [-8.562, 4.74, -14.409], [-2.186, 0.959, -13.509], [-0.906, 5.063, -13.518], [-4.727, -0.296, -13.509], [-3.452, 3.803, -13.518], [-12.396, 2.838, -13.503], [-11.126, -0.008, -13.496], [-6.008, 2.551, -13.483], [-13.672, -1.261, -13.498], [-9.848, 4.098, -13.479], [-8.567, 1.265, -13.458], [-7.282, -1.57, -13.438], [-1.537, 3.003, -12.842], [-0.27, 0.163, -12.858], [-13.037, 0.809, -12.782], [-2.825, 5.841, -12.78], [-5.329, 4.613, -12.742], [-4.101, 1.762, -12.755], [-6.614, 0.512, -12.739], [-11.764, -2.061, -12.754], [-9.237, -0.808, -12.732], [-10.499, 2.027, -12.719], [-7.935, 3.316, -12.71], [-2.137, 0.939, -11.223], [-13.712, -1.276, -11.145], [-3.296, 3.732, -11.116], [-0.904, 5.062, -11.221], [-7.276, -1.496, -11.118], [-4.644, -0.263, -11.093], [-12.535, 2.933, -11.09], [-5.974, 2.675, -11.09], [-8.506, 1.154, -11.079], [-9.904, 4.03, -11.085], [-11.228, -0.011, -11.098], [-2.093, 3.505, -8.739], [-13.862, 3.457, -8.78], [-1.987, 1.107, -7.981], [-8.045, 0.085, -8.699], [-4.107, -0.08, -8.62], [-6.033, 3.376, -8.621], [-11.95, 0.025, -8.638], [-9.989, 3.584, -8.596], [-7.98, 4.688, -7.81], [-14.041, 1.163, -7.858], [-4.056, 4.577, -7.762], [-10.014, 1.241, -7.767], [-11.992, -2.267, -7.757], [-6.047, 1.12, -7.742], [-8.027, 4.634, -5.325], [-4.013, 4.634, -5.325], [-6.02, 1.158, -5.325], [0.0, 4.634, -5.325], [-2.007, 1.158, -5.325], [-10.033, 1.158, -5.325], [-12.04, -2.317, -5.325], [-6.02, -1.158, -4.506], [-2.007, 5.793, -4.506], [-4.013, 2.317, -4.506], [-12.04, 2.317, -4.506], [0.0, 2.317, -4.506], [-8.027, 2.317, -4.506], [-10.033, -1.158, -4.506], [-6.02, -1.158, -2.048], [-2.007, 5.793, -2.048], [-4.013, 2.317, -2.048], [-12.04, 2.317, -2.048], [0.0, 2.317, -2.048], [-8.027, 2.317, -2.048], [-10.033, -1.158, -2.048], [-4.013, 0.0, -1.229], [0.0, 6.951, -1.229], [-2.007, 3.476, -1.229], [-10.033, 3.476, -1.229], [-12.04, 0.0, -1.229], [-6.02, 3.476, -1.229], [-8.027, 0.0, -1.229], [-4.013, 0.0, 1.229], [0.0, 6.951, 1.229], [-2.007, 3.476, 1.229], [-10.033, 3.476, 1.229], [-12.04, 0.0, 1.229], [-6.02, 3.476, 1.229], [-8.027, 0.0, 1.229], [-2.007, 1.158, 2.048], [-12.04, -2.317, 2.048], [0.0, 4.634, 2.048], [-8.027, 4.634, 2.048], [-10.033, 1.158, 2.048], [-4.013, 4.634, 2.048], [-6.02, 1.158, 2.048], [-2.007, 1.158, 4.506], [-12.04, -2.317, 4.506], [0.0, 4.634, 4.506], [-8.027, 4.634, 4.506], [-10.033, 1.158, 4.506], [-4.013, 4.634, 4.506], [-6.02, 1.158, 4.506], [0.0, 2.317, 5.325], [-10.033, -1.158, 5.325], [-12.04, 2.317, 5.325], [-6.02, -1.158, 5.325], [-8.027, 2.317, 5.325], [-2.007, 5.793, 5.325], [-4.013, 2.317, 5.325], [-7.989, 2.363, 7.746], [-2.047, 5.744, 7.756], [-4.031, 2.246, 7.768], [-9.989, -1.098, 7.769], [-0.002, 2.306, 7.846], [-6.052, -1.199, 7.808], [-4.043, -0.096, 8.596], [-2.085, 3.449, 8.624], [-8.002, 0.104, 8.621], [-9.934, 3.554, 8.625], [-5.995, 3.41, 8.708], [-12.054, 2.355, 7.991], [-0.174, 0.015, 8.77], [-11.962, -0.048, 8.767], [-5.48, 2.336, 11.082], [-2.75, 3.509, 11.091], [-4.079, -0.535, 11.085], [-8.009, 0.828, 11.09], [-1.442, 0.566, 11.091], [-9.336, 3.768, 11.092], [-6.705, 4.99, 11.12], [-10.665, -0.225, 11.124], [-13.068, -1.543, 11.207], [-0.261, 4.778, 11.138], [-11.832, 2.56, 11.225], [-3.488, 1.47, 12.718], [-6.053, 0.182, 12.713], [-4.748, 4.304, 12.734], [-7.374, 2.986, 12.746], [-2.225, 5.558, 12.754], [-9.881, 1.742, 12.764], [-8.652, -1.114, 12.75], [-0.948, 2.69, 12.78], [-11.16, -2.339, 12.783], [-13.713, 3.338, 12.853], [-12.446, 0.497, 12.848], [-6.701, 5.069, 13.444], [-5.419, 2.235, 13.462], [-4.138, -0.599, 13.483], [-0.313, 4.763, 13.499], [-7.976, 0.948, 13.492], [-2.859, 3.505, 13.5], [-1.589, 0.662, 13.505], [-10.531, -0.301, 13.521], [-9.258, 3.798, 13.517], [-13.079, -1.561, 13.52], [-11.798, 2.544, 13.513], [-5.422, -1.242, 14.412], [-6.693, 1.593, 14.421], [-4.144, 2.866, 14.424], [-7.969, 4.437, 14.432], [-2.87, 0.028, 14.439], [-9.246, 0.326, 14.454], [-1.59, 4.131, 14.455], [-10.524, 3.173, 14.471], [-0.316, 1.288, 14.476], [-11.801, -0.934, 14.482], [-13.082, 1.915, 14.486], [-6.056, 3.653, 15.104], [-4.781, 0.814, 15.111], [-7.33, -0.461, 15.113], [-3.508, 4.924, 15.126], [-2.235, 2.08, 15.135], [-8.605, 2.381, 15.136], [-0.958, 6.185, 15.144], [-9.881, -1.724, 15.147], [-13.724, -0.137, 15.152], [-11.158, 1.123, 15.153], [-12.438, -2.982, 15.156], [-13.079, 1.916, 16.802], [-11.802, -0.927, 16.804], [-10.523, 3.179, 16.802], [-1.589, 4.128, 16.794], [-0.31, 1.283, 16.8], [-4.142, 2.866, 16.778], [-2.866, 0.022, 16.787], [-6.693, 1.599, 16.776], [-5.418, -1.243, 16.772], [-9.245, 0.333, 16.794], [-7.969, 4.442, 16.782], [-13.718, -0.138, 17.47], [-12.44, -2.982, 17.472], [-11.162, 1.124, 17.47], [-2.226, 2.075, 17.46], [-0.949, 6.182, 17.466], [-4.779, 0.81, 17.449], [-3.503, 4.919, 17.453], [-7.332, -0.456, 17.451], [-6.056, 3.653, 17.447], [-9.885, -1.72, 17.466], [-8.608, 2.388, 17.459], [-12.44, 0.494, 18.483], [-11.162, -2.35, 18.481], [-9.884, 1.756, 18.476], [-0.95, 2.706, 18.476], [-13.718, 3.338, 18.481], [-3.504, 1.443, 18.465], [-2.227, 5.55, 18.471], [-6.056, 0.178, 18.461], [-4.78, 4.286, 18.461], [-8.607, -1.087, 18.47], [-7.331, 3.021, 18.464], [-13.079, -1.559, 19.15], [-11.801, 2.548, 19.151], [-10.523, -0.296, 19.148], [-1.588, 0.654, 19.143], [-0.31, 4.761, 19.148], [-4.142, -0.61, 19.134], [-2.865, 3.497, 19.138], [-6.693, 5.076, 19.134], [-5.417, 2.233, 19.133], [-9.245, 3.812, 19.144], [-7.968, 0.968, 19.138], [-12.438, 0.494, 20.805], [-11.163, -2.349, 20.804], [-9.887, 1.759, 20.801], [-0.943, 2.705, 20.799], [-13.713, 3.338, 20.804], [-3.499, 1.442, 20.79], [-2.221, 5.549, 20.794], [-6.055, 0.179, 20.787], [-4.777, 4.286, 20.787], [-8.61, -1.084, 20.795], [-7.333, 3.023, 20.79], [-13.075, -1.56, 21.477], [-11.8, 2.548, 21.478], [-10.525, -0.295, 21.475], [-1.582, 0.651, 21.466], [-0.305, 4.758, 21.472], [-4.138, -0.611, 21.456], [-2.86, 3.495, 21.46], [-6.694, 5.076, 21.457], [-5.416, 2.232, 21.455], [-9.249, 3.813, 21.469], [-7.972, 0.97, 21.462], [-11.8, -0.927, 22.491], [-10.524, 3.182, 22.488], [-9.248, 0.338, 22.48], [-0.306, 1.282, 22.484], [-13.076, 1.915, 22.489], [-2.861, 0.019, 22.471], [-1.583, 4.126, 22.477], [-5.416, -1.243, 22.466], [-4.138, 2.864, 22.467], [-7.971, 4.446, 22.473], [-6.694, 1.602, 22.468], [-12.438, -2.981, 23.166], [-11.162, 1.128, 23.164], [-9.886, -1.715, 23.158], [-0.943, 6.18, 23.15], [-13.713, -0.139, 23.159], [-3.499, 4.92, 23.136], [-2.221, 2.075, 23.142], [-6.054, 3.654, 23.133], [-4.777, 0.812, 23.134], [-8.61, 2.394, 23.146], [-7.333, -0.451, 23.137]]}, "structure_relaxed_in_r2scan": {"lattice_angstrom": [[0.0, 6.951, 0.0], [-14.047, -3.476, 0.0], [-3.869, -0.777, 39.941]], "species": ["V", "V", "V", "V", "V", "V", "V", "V", "V", "V", "V", "B", "B", "B", "B", "B", "B", "B", "B", "B", "B", "B", "B", "B", "B", "B", "B", "B", "B", "B", "B", "B", "B", "V", "V", "V", "V", "V", "V", "V", "V", "V", "V", "V", "Ge", "Ge", "Ge", "Ge", "Ge", "Ge", "Ge", "Ge", "Ge", "Ge", "Ge", "Ge", "Ge", "Ge", "Ge", "Ge", "Ge", "Ge", "Ge", "Ge", "Ge", "Ge", "Ge", "Ge", "Ge", "Ge", "Ge", "Ge", "Ge", "Ge", "Ge", "Ge", "Ge", "Ge", "Ge", "Ge", "Ge", "Ge", "Ge", "Ge", "Ge", "Ge", "Ge", "Ge", "Ge", "Ge", "Ge", "Ge", "Ge", "Ge", "Ge", "Ge", "Ge", "Ge", "Ge", "Ge", "Ge", "Ge", "Ge", "Ge", "Ge", "Ge", "Ge", "Ge", "Ge", "Ge", "Ge", "Ge", "Ge", "Ge", "Ge", "Ge", "Ge", "Ge", "Ge", "Ge", "Ge", "Ge", "Ge", "Ge", "Ge", "Ge", "Ge", "Ge", "Ge", "Ge", "Ge", "Ge", "Ge", "Ge", "Ge", "Ge", "Ge", "Ge", "Ge", "Ge", "Ge", "Ge", "Ge", "Ge", "Ge", "Ge", "Ge", "Ge", "Ge", "Ge", "V", "V", "V", "V", "V", "V", "V", "V", "V", "V", "V", "B", "B", "B", "B", "B", "B", "B", "B", "B", "B", "B", "B", "B", "B", "B", "B", "B", "B", "B", "B", "B", "B", "V", "V", "V", "V", "V", "V", "V", "V", "V", "V", "V", "V", "V", "V", "V", "V", "V", "V", "V", "V", "V", "V", "B", "B", "B", "B", "B", "B", "B", "B", "B", "B", "B", "B", "B", "B", "B", "B", "B", "B", "B", "B", "B", "B", "V", "V", "V", "V", "V", "V", "V", "V", "V", "V", "V", "V", "V", "V", "V", "V", "V", "V", "V", "V", "V", "V", "B", "B", "B", "B", "B", "B", "B", "B", "B", "B", "B", "B", "B", "B", "B", "B", "B", "B", "B", "B", "B", "B", "V", "V", "V", "V", "V", "V", "V", "V", "V", "V", "V"], "cartesian_positions_angstrom": [[-1.548, 6.482, -15.172], [-2.829, 2.375, -15.17], [-0.262, 3.64, -15.167], [-4.105, 5.222, -15.16], [-13.027, -2.68, -15.16], [-5.382, 1.121, -15.145], [-11.753, 1.424, -15.146], [-10.482, -1.422, -15.136], [-6.659, 3.964, -15.127], [-9.206, 2.686, -15.124], [-7.931, -0.152, -15.116], [-0.905, 1.585, -14.494], [-2.184, 4.431, -14.492], [-13.672, 2.216, -14.482], [-3.463, 0.327, -14.484], [-12.399, -0.629, -14.466], [-4.741, 3.174, -14.467], [-6.018, -0.938, -14.445], [-11.12, 3.475, -14.452], [-9.843, 0.633, -14.438], [-7.295, 1.905, -14.44], [-8.567, 4.746, -14.431], [-2.194, 0.954, -13.523], [-0.909, 5.063, -13.526], [-4.73, -0.299, -13.522], [-3.456, 3.793, -13.528], [-12.394, 2.843, -13.508], [-11.129, -0.001, -13.505], [-6.015, 2.558, -13.501], [-13.673, -1.258, -13.511], [-9.851, 4.1, -13.493], [-8.57, 1.264, -13.471], [-7.288, -1.568, -13.457], [-1.536, 2.998, -12.863], [-0.275, 0.168, -12.868], [-13.042, 0.816, -12.784], [-2.834, 5.825, -12.803], [-5.327, 4.626, -12.757], [-4.115, 1.761, -12.762], [-6.604, 0.52, -12.76], [-11.765, -2.05, -12.743], [-9.249, -0.816, -12.744], [-10.502, 2.026, -12.723], [-7.941, 3.317, -12.746], [-2.164, 0.926, -11.252], [-13.712, -1.273, -11.085], [-3.316, 3.746, -11.14], [-0.924, 5.042, -11.184], [-7.276, -1.498, -11.082], [-4.655, -0.253, -11.102], [-12.54, 2.926, -11.102], [-6.0, 2.69, -11.096], [-8.518, 1.141, -11.083], [-9.891, 4.017, -11.082], [-11.25, -0.024, -11.098], [-2.08, 3.526, -8.755], [-13.877, 3.487, -8.775], [-1.985, 1.132, -7.961], [-8.039, 0.076, -8.676], [-4.093, -0.054, -8.638], [-6.038, 3.412, -8.633], [-11.969, 0.025, -8.642], [-9.997, 3.576, -8.596], [-7.998, 4.69, -7.786], [-14.046, 1.175, -7.852], [-4.044, 4.594, -7.77], [-10.017, 1.22, -7.765], [-11.997, -2.27, -7.749], [-6.037, 1.142, -7.744], [-8.027, 4.634, -5.325], [-4.013, 4.634, -5.325], [-6.02, 1.158, -5.325], [0.0, 4.634, -5.325], [-2.007, 1.158, -5.325], [-10.033, 1.158, -5.325], [-12.04, -2.317, -5.325], [-6.02, -1.158, -4.506], [-2.007, 5.793, -4.506], [-4.013, 2.317, -4.506], [-12.04, 2.317, -4.506], [0.0, 2.317, -4.506], [-8.027, 2.317, -4.506], [-10.033, -1.158, -4.506], [-6.02, -1.158, -2.048], [-2.007, 5.793, -2.048], [-4.013, 2.317, -2.048], [-12.04, 2.317, -2.048], [0.0, 2.317, -2.048], [-8.027, 2.317, -2.048], [-10.033, -1.158, -2.048], [-4.013, 0.0, -1.229], [0.0, 6.951, -1.229], [-2.007, 3.476, -1.229], [-10.033, 3.476, -1.229], [-12.04, 0.0, -1.229], [-6.02, 3.476, -1.229], [-8.027, 0.0, -1.229], [-4.013, 0.0, 1.229], [0.0, 6.951, 1.229], [-2.007, 3.476, 1.229], [-10.033, 3.476, 1.229], [-12.04, 0.0, 1.229], [-6.02, 3.476, 1.229], [-8.027, 0.0, 1.229], [-2.007, 1.158, 2.048], [-12.04, -2.317, 2.048], [0.0, 4.634, 2.048], [-8.027, 4.634, 2.048], [-10.033, 1.158, 2.048], [-4.013, 4.634, 2.048], [-6.02, 1.158, 2.048], [-2.007, 1.158, 4.506], [-12.04, -2.317, 4.506], [0.0, 4.634, 4.506], [-8.027, 4.634, 4.506], [-10.033, 1.158, 4.506], [-4.013, 4.634, 4.506], [-6.02, 1.158, 4.506], [0.0, 2.317, 5.325], [-10.033, -1.158, 5.325], [-12.04, 2.317, 5.325], [-6.02, -1.158, 5.325], [-8.027, 2.317, 5.325], [-2.007, 5.793, 5.325], [-4.013, 2.317, 5.325], [-7.999, 2.335, 7.745], [-2.043, 5.749, 7.747], [-4.021, 2.26, 7.762], [-10.006, -1.112, 7.776], [0.002, 2.305, 7.834], [-6.042, -1.211, 7.788], [-4.04, -0.095, 8.592], [-2.068, 3.452, 8.633], [-8.003, 0.066, 8.635], [-9.939, 3.535, 8.642], [-5.993, 3.403, 8.674], [-12.052, 2.341, 7.973], [-0.164, -0.004, 8.765], [-11.979, -0.06, 8.773], [-5.476, 2.358, 11.083], [-2.74, 3.521, 11.094], [-4.103, -0.52, 11.08], [-7.99, 0.806, 11.097], [-1.442, 0.572, 11.1], [-9.336, 3.752, 11.1], [-6.711, 5.006, 11.09], [-10.652, -0.248, 11.149], [-13.052, -1.52, 11.167], [-0.271, 4.768, 11.079], [-11.815, 2.576, 11.252], [-3.482, 1.472, 12.718], [-6.044, 0.186, 12.749], [-4.736, 4.315, 12.741], [-7.382, 2.982, 12.762], [-2.222, 5.549, 12.74], [-9.868, 1.741, 12.765], [-8.654, -1.126, 12.763], [-0.942, 2.683, 12.781], [-11.153, -2.324, 12.803], [-13.708, 3.336, 12.861], [-12.446, 0.504, 12.863], [-6.696, 5.069, 13.458], [-5.414, 2.236, 13.47], [-4.133, -0.6, 13.491], [-0.311, 4.759, 13.507], [-7.969, 0.944, 13.503], [-2.856, 3.501, 13.502], [-1.589, 0.657, 13.506], [-10.527, -0.292, 13.526], [-9.256, 3.802, 13.523], [-13.075, -1.562, 13.525], [-11.791, 2.548, 13.523], [-5.417, -1.245, 14.43], [-6.689, 1.596, 14.441], [-4.14, 2.867, 14.435], [-7.966, 4.439, 14.446], [-2.864, 0.025, 14.449], [-9.243, 0.326, 14.468], [-1.586, 4.129, 14.462], [-10.521, 3.175, 14.484], [-0.312, 1.284, 14.48], [-11.8, -0.93, 14.491], [-13.08, 1.917, 14.492], [-6.052, 3.653, 15.115], [-4.777, 0.814, 15.122], [-7.324, -0.463, 15.128], [-3.502, 4.923, 15.133], [-2.231, 2.076, 15.143], [-8.602, 2.38, 15.146], [-0.957, 6.18, 15.157], [-9.88, -1.721, 15.16], [-13.722, -0.139, 15.164], [-11.156, 1.126, 15.169], [-12.437, -2.982, 15.17], [-13.077, 1.914, 16.806], [-11.8, -0.929, 16.812], [-10.523, 3.178, 16.811], [-1.585, 4.128, 16.801], [-0.308, 1.283, 16.805], [-4.138, 2.865, 16.782], [-2.861, 0.021, 16.792], [-6.692, 1.599, 16.78], [-5.416, -1.245, 16.778], [-9.246, 0.334, 16.802], [-7.968, 4.442, 16.788], [-13.716, -0.138, 17.474], [-12.439, -2.983, 17.476], [-11.162, 1.124, 17.475], [-2.224, 2.075, 17.461], [-0.946, 6.182, 17.469], [-4.778, 0.81, 17.45], [-3.501, 4.918, 17.454], [-7.33, -0.456, 17.453], [-6.053, 3.653, 17.447], [-9.884, -1.72, 17.47], [-8.606, 2.388, 17.462], [-12.439, 0.494, 18.491], [-11.161, -2.35, 18.489], [-9.882, 1.756, 18.483], [-0.948, 2.704, 18.483], [-13.716, 3.336, 18.489], [-3.502, 1.443, 18.469], [-2.225, 5.55, 18.475], [-6.053, 0.177, 18.466], [-4.778, 4.286, 18.465], [-8.605, -1.088, 18.476], [-7.328, 3.02, 18.469], [-13.078, -1.56, 19.154], [-11.799, 2.546, 19.153], [-10.521, -0.299, 19.151], [-1.587, 0.653, 19.145], [-0.309, 4.76, 19.15], [-4.14, -0.612, 19.133], [-2.863, 3.496, 19.139], [-6.691, 5.074, 19.134], [-5.415, 2.231, 19.131], [-9.243, 3.809, 19.146], [-7.967, 0.967, 19.14], [-12.438, 0.493, 20.808], [-11.162, -2.349, 20.806], [-9.886, 1.758, 20.8], [-0.943, 2.704, 20.8], [-13.713, 3.336, 20.806], [-3.497, 1.44, 20.788], [-2.22, 5.547, 20.793], [-6.054, 0.178, 20.786], [-4.775, 4.285, 20.785], [-8.61, -1.085, 20.794], [-7.333, 3.024, 20.789], [-13.075, -1.562, 21.474], [-11.8, 2.548, 21.474], [-10.525, -0.295, 21.471], [-1.581, 0.65, 21.464], [-0.305, 4.757, 21.47], [-4.137, -0.612, 21.45], [-2.859, 3.496, 21.455], [-6.693, 5.075, 21.451], [-5.414, 2.231, 21.448], [-9.248, 3.813, 21.464], [-7.971, 0.968, 21.457], [-11.8, -0.928, 22.493], [-10.523, 3.18, 22.487], [-9.247, 0.337, 22.478], [-0.306, 1.282, 22.484], [-13.076, 1.914, 22.49], [-2.861, 0.018, 22.469], [-1.583, 4.125, 22.478], [-5.414, -1.244, 22.463], [-4.138, 2.863, 22.464], [-7.97, 4.445, 22.47], [-6.692, 1.6, 22.464], [-12.438, -2.982, 23.162], [-11.161, 1.125, 23.16], [-9.885, -1.717, 23.152], [-0.946, 6.179, 23.146], [-13.715, -0.14, 23.157], [-3.499, 4.917, 23.134], [-2.222, 2.072, 23.137], [-6.053, 3.654, 23.127], [-4.776, 0.81, 23.133], [-8.607, 2.391, 23.139], [-7.331, -0.453, 23.13]]}}], "notes_on_the_results": {"notes": ["at hole barriers under 0.02 eV the Fermi level is inside r²SCAN's own valence band, whose holes may hold the barrier up", "the search could add or remove atoms at the chemical potentials given, as if from a reservoir, and the interface energy includes what that gained; had the two crystals been their only source, with pure elements left over, the same cells would give 2.21 J/m², or less if those elements reacted in turn"]}, "run_times": ["structure search with the learned potential PET-MAD, 8 runs (210 to 296 atoms): 810 to 1,923 s each on 16 vCPUs (AMD EPYC, Intel Xeon).", "r²SCAN relaxation in our DFT code, 2 runs (282 to 296 atoms): 300 to 1,227 s each on 60 vCPUs (AMD EPYC).", "r²SCAN single point in our DFT code (296 atoms): 608 s on 60 vCPUs (AMD EPYC).", "r²SCAN single point in our DFT code (282 atoms): 190 s on 60 vCPUs (AMD EPYC)."]}